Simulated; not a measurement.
{"formula": "Rh2CrSb", "space_group": "I4/mmm", "property": "plasma frequency and Fermi velocity", "method": {"name": "r²SCAN", "program": "The DFT code and BoltzTraP2 26.3.1", "known_error": "In our tests on 28 metals, its plasma frequencies missed the measured ones by 13% in the median and were mostly too high, most of all in the magnets Fe and FeSn, at 1.7 and 2.6 times the measured."}, "notes": ["BoltzTraP2 interpolated the bands from 6877 irreducible k-points. The sums over the Fermi surface are at 300 K, without spin–orbit coupling. The plasma frequency is Drude's, unscreened. All electrons are taken to have one mean free path λ, which isn't calculated. Correlations that make electrons heavier are left out.", "These are the figures of the magnetic order that is given, and can change much with that order.", "The remaining notes are on the crystal's structure and ground state.", "r²SCAN can give a metal moments that are too large, or that the real one lacks, and can choose the wrong order."], "structure": {"cell": {"a": 4.101, "c": 7.251}, "sites": [["Rh", "4d", 0, 0.5, 0.25], ["Cr", "2a", 0, 0, 0], ["Sb", "2b", 0, 0, 0.5]], "relaxed_in": "r²SCAN", "starting_structure": "a calculated one from the Alexandria database"}, "values": {"plasma_frequency_eV": 2.43, "rms_fermi_velocity_1e5_m_per_s": 2.41, "resistivity_times_mean_free_path_1e-16_ohm_m2": 25.0, "lowest_plasma_frequency_eV": 2.41, "highest_plasma_frequency_eV": 2.45, "resistivity_times_mean_free_path_along_best_axis_1e-16_ohm_m2": 24.2, "resistivity_times_mean_free_path_along_worst_axis_1e-16_ohm_m2": 26.8}, "ground_state": {"method": "r²SCAN", "program": "dft", "energy_above_hull_meV_per_atom": 0, "magnetic_order": "antiferromagnetic"}, "notes_on_the_results": {"notes": ["The plasma frequency is 2.45 eV in the ab plane and 2.41 along c, with a root mean square of 2.43. On their own k-mesh, these sums have 0.59 states per eV and atom at the Fermi level.", "The resistivity times λ is 24.2 × 10⁻¹⁶ Ω m² in the ab plane and 26.8 along c, with a harmonic mean of 25.0."]}, "run_times": {"this_property": ["r²SCAN single point with band energies, 24 runs (8 atoms, 720 k-points, spin-polarised): from 12 s (bands at 72 k-points) to 28 s (bands at 688 k-points) on 16 vCPUs (AMD EPYC), summing to 8.6 min.", "BoltzTraP2, band interpolation and Boltzmann transport, 5 runs (8 atoms, 12 bands): from 5 s (72 irreducible k-points) to 65 s (2,601 irreducible k-points) on 4 vCPUs (AMD EPYC), summing to 93 s.", "BoltzTraP2, band interpolation and Boltzmann transport (8 atoms, 12 bands, 6,877 irreducible k-points): 4.4 min on 32 vCPUs (AMD EPYC).", "Together these used 4.8 vCPU-hours."]}}